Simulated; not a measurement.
{"material": "amorphous Sb₄₀Ge₂₈Te₃₂", "family": "infrared chalcogenide glasses", "design": {"base": "Ge", "second": "Sb", "second_percent": 40, "third": "Te", "third_percent": 32, "fourth": null, "fourth_percent": 0}, "nominal_atomic_percent": {"Ge": 28.0, "Sb": 40.0, "Te": 32.0}, "method": "A learned potential (a NEP) cooled 6 melts of about 100 atoms (starting temperature 1200 K) at 0.7 to 2.1 K/ps, under 0.3 GPa, and another, PET-MAD, annealed them. r²SCAN+rVV10 then relaxed each glass's atoms and volume at 0 K. The melts were cooled under a load, which was chosen to bring six trial glasses near their measured densities. So fast a quench leaves more disorder than a real glass has, and the composition may really crystallise or unmix. The cells were relaxed in r²SCAN+rVV10 at one k-point, without spin, first by VASP and then more tightly by our DFT code, which moved a cell's atoms by up to 0.51 Å. The density, the neighbours, the spectrum and HSE06's levels are our DFT code's, of the cells as it left them. The moduli, the formation energy and any dielectric constant are VASP's, of the cells as VASP had left them. A cell counts as relaxed if no force is over 0.15 eV/Å. A learned potential proposes how the ions follow a strain or a field, and directions in which it slides are pinned. That can leave one cell's modulus a fifth too high. The moduli are Voigt's averages, an upper bound. Neighbours are counted within 0.4 Å of the sum of their covalent radii but not across four-membered rings, and their means are over the atoms. The mean bond length averages each kind of bond's median. The formation energy is from the elements' crystals and molecules, whose runs had their own cutoff and k-meshes, with no correction. The electrons' responses are plain r²SCAN's. The spectrum is our DFT code's, of independent electrons on a 2×2×2 mesh, with the empty bands raised by HSE06's shift. Tauc's line is fitted where α is 100,000 to 400,000 per cm. The index is at 1550 nm, from that spectrum alone. The index leaves out the defects' absorption, below the Tauc gap or under 0.25 eV in r²SCAN. A nearly gapless cell's index can be a fifth from the others'. The gap between a cell's HSE06 levels is left out where its gap at Γ in r²SCAN+rVV10 is under 0.25 eV, as such a cell may have a lower state with spin. In plain r²SCAN the mean gap of the cells whose HSE06 gaps are given is 0.33 eV at Γ, but 0.12 eV on the spectrum's mesh, so a gap at Γ can overstate a cell's band gap.", "check_against_measurements": {"summary": "Against measurements on chalcogenide films and glasses, this method's mean error, and its root-mean-square error in a change, were: density 3% low and 4% (32 cases, and 1 with no value); Young's modulus 14% low and 20% (32 cases); index 7% high and 11% (18 cases); dielectric constant κ 4% high and 24% (8 cases, and 2 with no value); Tauc gap 22% low and 29% (27 cases). Over amorphous materials of all sorts, they were 1% high and 2% for 50 bond lengths, and 1% high and 13% for 53 coordination numbers. Between like materials the Tauc gap did no better than predicting no change. There were too few cases to judge dielectric constant κ. No formation energy or thermal conductivity was compared. The check didn't have our DFT code's relaxation, spectra and levels, so the errors with those are untested.", "properties": {"density": {"bar": "met", "least_change_taken_as_resolved": "10%"}, "Young's modulus": {"bar": "missed, with an error in a change of 20%, against a bar of 13% and 44% for predicting no change", "least_change_taken_as_resolved": "22%"}, "refractive index": {"bar": "missed, with an error in a change of 11%, against a bar of 3.5% and 22% for predicting no change", "least_change_taken_as_resolved": "13%"}, "mean bond length": {"bar": "missed, with an error in a change of 2.7% among films, against a bar of 2% and 22% for predicting no change", "least_change_taken_as_resolved": "4%"}, "mean coordination number": {"bar": "missed, with an error in a change of 13% (15% among films), against a bar of 10% and 69% for predicting no change", "least_change_taken_as_resolved": "17%"}}, "failed": {"Tauc gap, between like materials": "an error in a change of 29%, against a bar of 9% and 24% for predicting no change"}}, "density_g_per_cm3": {"mean": 5.865, "standard_error": 0.017, "cells": 6}, "youngs_modulus_gpa": null, "refractive_index": {"mean": 5.477, "standard_error": 0.083, "cells": 6}, "tauc_gap_ev": {"mean": 0.205, "standard_error": 0.1, "cells": 6}, "mean_coordination": {"mean": 3.11, "standard_error": 0.014, "cells": 6}, "mean_bond_length_angstrom": {"mean": 2.762, "standard_error": 0.003, "cells": 6}, "formation_energy_ev_per_atom": {"mean": 0.092, "standard_error": 0.002, "cells": 6}, "reuss_lower_bound_on_youngs_modulus_gpa": null, "neighbours": {"Ge": {"Ge": {"number": 1.274, "median_distance_angstrom": 2.499}, "Sb": {"number": 1.226, "median_distance_angstrom": 2.704}, "Te": {"number": 1.321, "median_distance_angstrom": 2.688}}, "Sb": {"Ge": {"number": 0.858, "median_distance_angstrom": 2.704}, "Sb": {"number": 1.467, "median_distance_angstrom": 2.916}, "Te": {"number": 0.921, "median_distance_angstrom": 2.895}}, "Te": {"Ge": {"number": 1.156, "median_distance_angstrom": 2.688}, "Sb": {"number": 1.151, "median_distance_angstrom": 2.895}}}, "spectrum": {"note": "Near and below the gap it includes the defect states that so fast a quench leaves. There one cell's transition can dominate, and so coarse a mesh can exaggerate it. Points that those lowest transitions dominate are left out.", "photon_energy_ev": [0.7, 1.2, 1.7, 2.2, 2.7, 3.2], "epsilon_2": [17.018, 20.071, 22.457, 23.302, 21.683, 19.376]}, "each_cells_hse06_gap_between_levels_at_gamma_ev": [null, null, 0.427, 0.597, 0.398, null], "hse06_shift_of_the_spectrum_ev": 0.197, "each_cells_refractive_index": [5.661, 5.201, 5.414, 5.718, 5.318, 5.572], "notes_on_the_results": {"why_null": "Values of youngs_modulus_gpa and reuss_lower_bound_on_youngs_modulus_gpa that aren't known to be sound are left out.", "remarks": ["1 of the 6 melts showed Bragg peaks at first, and ended amorphous only when cooled again, faster.", "Cell 1 gave no response to a field. As VASP had left it, its gap in r²SCAN is under 0.25 eV, which is too narrow for a finite field.", "Cell 2 gave no response to a field. As VASP had left it, its gap in r²SCAN is under 0.25 eV, which is too narrow for a finite field.", "Cell 3 gave no response to a field. As VASP had left it, its gap in r²SCAN is under 0.25 eV, which is too narrow for a finite field.", "Cell 4 gave no response to a field. As VASP had left it, its gap in r²SCAN is under 0.25 eV on the spectrum's finer mesh, which is too narrow for a finite field, and its response is left out.", "HSE06's highest filled and lowest empty levels at Γ may be a defect's.", "HSE06's shift is how much further apart it puts the six levels on each side of the gap, on average, than r²SCAN does.", "Tauc's line is fitted to the cells' mean r²SCAN spectrum of independent electrons, raised by HSE06's shift, where α is 100,000 to 400,000 cm⁻¹.", "The cells that have a spectrum have a mean density of 5.865 g/cm³.", "These cells' mean spectrum absorbs at the index's wavelength (α is about 100,000 cm⁻¹), so that figure is the real part."]}, "run_times": ["melt and quench on a learned NEP in LAMMPS, and an anneal on PET-MAD-S 1.6, 6 runs (100 atoms): 703 to 983 s each on 4 vCPUs (Intel Xeon).", "r²SCAN+rVV10 relaxation in our DFT code, 6 runs (100 atoms): 49 to 110 s each on 8 vCPUs (AMD EPYC).", "r²SCAN optical spectrum and HSE06 levels in our DFT code, 6 runs (100 atoms): 121 to 201 s each on 16 vCPUs (AMD EPYC, Intel Xeon)."]}